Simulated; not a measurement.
{"material": "PbTiO₃/YScO₃ on YScO₃(001)", "family": "junctions of perovskite oxides", "design": {"substrate": "YScO3", "face": "001", "first": "PbTiO3", "second": "YScO3"}, "junction": "PbTiO₃/YScO₃ on YScO₃(001)", "structure": "perovskite", "substrate": "YScO₃", "face": "(001)", "method": {"program": "dft", "version": "0.2.0 for most permittivities and relaxations of superlattices", "settings": "PAW at 520 eV. Each layer is relaxed in r²SCAN as a strained bulk crystal. Its band edges are those of a dielectric-dependent hybrid, which is PBE0 with its share of exact exchange set once to the inverse of the layer's electronic permittivity in r²SCAN. r²SCAN adds the shifts from a finer k-mesh and from spin–orbit coupling. The potentials at the atoms of an r²SCAN superlattice line up the two layers, whose middles are held while the interfaces relax, and the barriers are the mean of its two interfaces'."}, "check_against_measurements": {"summary": "The barrier for holes was compared with five measured junctions (Schafranek et al., 2011; Treske et al., 2015; Baniecki et al., 2017; Kim et al., 2019; Hoffmann et al., 2026), which are too few for a verdict. Two of the five are photoemission values that their authors think 0.3 and 0.4 eV too small, and two more junctions were left out since laboratories disagree. Its mean error was 0.58 eV in a value, more than the measured values' mean size of 0.34 eV, and 0.43 eV in a change between two junctions, which beats predicting no change (0.73 eV) only through one of the five. Two barriers calculated as 1.1 eV were measured as 0.16 and 0.30 eV, and one calculated as −0.54 eV as 0.15 eV. HSE06, which hadn't been chosen beforehand, did better on the same five, with 0.37 eV in a value and 0.16 eV in a change. The barrier for electrons did worse than predicting no change, with a mean error of 1.2 eV on six junctions, whose values were derived from valence offsets and gaps, or from tunnelling fits that their authors call underestimates (Kim et al., 2017 and 2019; Cho et al., 2021). Alloys and the gaps are unchecked.", "properties": {"barrier for holes": {"bar": "missed, with too few cases, an error in a change of 0.43 eV, against a bar of 0.35 and 0.73 for predicting no change, and an error in a value of 0.58 eV, against a bar of 0.17", "least_change_taken_as_resolved": "0.75 eV"}}, "failed": {"barrier for electrons": "an error in a change of 0.83 eV, against a bar of 0.13 and 0.27 for predicting no change"}}, "warnings": "An alloy is one small ordered cell, the interfaces are undoped, and the atoms don't vibrate. Whether a layer could be grown, or would relax its strain, separate or take another structure, is untested. Each bulk layer keeps a centre of inversion, so a ferroelectric is calculated unpolarised. The superlattice's free planes can polarise. In five junctions with a titanate, barring their moves in the plane changed the r²SCAN line-up by up to 0.05 eV. Relaxed in the DFT code's r²SCAN, eleven alloys' lattice constants lay from 0.1% below to 0.8% above the interpolated ones, so an alloy's strains can be out by that much. Two B cations in equal amounts are in rock-salt order, whose gap may be far from a random alloy's. The layers share an AO plane at one interface and a BO₂ plane at the other, and the barriers are the mean of the two. Those planes leave no charge even where the cations' valences differ, so any electron gas is left out.", "definitions": "The barrier for electrons is the second layer's conduction edge less the first's, and that for holes is the first's valence edge less the second's. Of the four methods, the last is the result, and the only one that the check against measurements speaks of. The substrate only sets the lattice in the plane. Strain is positive under tension, against a lattice that in an alloy is interpolated linearly between calculated ones.", "barriers_from_the_first_layer_into_the_second_eV": {"r²SCAN": {"electrons": 2.664, "holes": 0.396}, "HSE06": {"electrons": 2.8, "holes": 0.701}, "dielectric-dependent hybrid": {"electrons": 3.125, "holes": 1.105}, "that hybrid with spin–orbit coupling": {"electrons": 3.162, "holes": 1.096}}, "calculated_alignment": "straddling (type I)", "layers": [{"material": "PbTiO₃", "is_an_ordered_model_of_an_alloy": false, "strains_along_the_cell_vectors_in_the_plane_percent": [0.18, 0.18], "principal_strains_in_the_plane_percent": [0.18, 0.18], "strain_along_the_growth_percent": -0.2, "mean_bonds_A": {"Ti–O": 1.971}, "mean_B_O_B_angles_degrees": {"in the plane": 174.8, "across the plane": 172.8}, "electronic_permittivity_r2scan": 7.59, "share_of_exact_exchange": 0.132, "orbitals_of_the_edges_r2scan": {"valence": {"O 2p": 0.735, "Pb 6s": 0.263}, "conduction": {"Ti 3d": 0.998}}, "gap_eV": {"r²SCAN": 1.858, "HSE06": 2.671, "dielectric-dependent hybrid": 2.492, "that hybrid with spin–orbit coupling": 2.46}, "structure_before_relaxing_A": {"symbols": ["O", "O", "O", "O", "O", "O", "O", "O", "O", "O", "O", "O", "Ti", "Ti", "Ti", "Ti", "Pb", "Pb", "Pb", "Pb"], "cell": [[5.574, 0.0, 0.0], [0.0, 5.574, 0.0], [0.0, 0.0, 7.860527]], "positions": [[1.25415, 1.53285, -0.196505], [4.04115, 1.25415, 0.196505], [1.53285, 4.31985, -0.196505], [4.31985, 4.04115, 0.196505], [0.278711, 0.0, 1.965132], [2.508289, 2.787, 1.965132], [1.25415, 1.53285, 4.126769], [4.04115, 1.25415, 3.733758], [1.53285, 4.31985, 4.126769], [4.31985, 4.04115, 3.733758], [-0.278711, 0.0, 5.895395], [3.065711, 2.787, 5.895395], [0.0, 0.0, 0.0], [2.787, 2.787, 0.0], [0.0, 0.0, 3.930263], [2.787, 2.787, 3.930263], [2.787, 0.0, 1.965132], [0.0, 2.787, 1.965132], [2.787, 0.0, 5.895395], [0.0, 2.787, 5.895395]]}, "structure_after_relaxing_A": {"symbols": ["O", "O", "O", "O", "O", "O", "O", "O", "O", "O", "O", "O", "Ti", "Ti", "Ti", "Ti", "Pb", "Pb", "Pb", "Pb"], "cell": [[5.574, 0.0, 0.0], [0.0, 5.574, 0.0], [0.0, 0.0, 7.853515]], "positions": [[1.38746, 1.399574, 7.76415], [4.17446, 1.387426, 0.089365], [1.39954, 4.186574, 7.76415], [4.18654, 4.174426, 0.089365], [0.123068, 0.000121, 1.963379], [2.663932, 2.787121, 1.963379], [1.38746, 1.399574, 4.016122], [4.17446, 1.387426, 3.837393], [1.39954, 4.186574, 4.016122], [4.18654, 4.174426, 3.837393], [5.450932, -0.000121, 5.890136], [2.910068, 2.786879, 5.890136], [0.0, 0.0, 0.0], [2.787, 2.787, 0.0], [0.0, 0.0, 3.926757], [2.787, 2.787, 3.926757], [2.792221, -0.00152, 1.963379], [-0.005221, 2.78548, 1.963379], [2.781779, 0.00152, 5.890136], [0.005221, 2.78852, 5.890136]]}}, {"material": "YScO₃", "is_an_ordered_model_of_an_alloy": false, "strains_along_the_cell_vectors_in_the_plane_percent": [0.0, 0.0], "principal_strains_in_the_plane_percent": [0.0, 0.0], "strain_along_the_growth_percent": 0.3, "mean_bonds_A": {"Sc–O": 2.1}, "mean_B_O_B_angles_degrees": {"in the plane": 141.5, "across the plane": 136.8}, "electronic_permittivity_r2scan": 4.35, "share_of_exact_exchange": 0.23, "orbitals_of_the_edges_r2scan": {"valence": {"O 2p": 0.987, "Y 4d": 0.008}, "conduction": {"O 2p": 0.058, "Sc 3d": 0.831, "Y 4d": 0.11}}, "gap_eV": {"r²SCAN": 4.918, "HSE06": 6.171, "dielectric-dependent hybrid": 6.722, "that hybrid with spin–orbit coupling": 6.718}, "structure_before_relaxing_A": {"symbols": ["O", "O", "O", "O", "O", "O", "O", "O", "O", "O", "O", "O", "Sc", "Sc", "Sc", "Sc", "Y", "Y", "Y", "Y"], "cell": [[5.574, 0.0, 0.0], [0.0, 5.574, 0.0], [0.0, 0.0, 7.883]], "positions": [[1.25415, 1.53285, -0.197071], [4.04115, 1.25415, 0.197071], [1.53285, 4.31985, -0.197071], [4.31985, 4.04115, 0.197071], [0.278706, 0.0, 1.97075], [2.508294, 2.787, 1.97075], [1.25415, 1.53285, 4.138571], [4.04115, 1.25415, 3.744429], [1.53285, 4.31985, 4.138571], [4.31985, 4.04115, 3.744429], [-0.278706, 0.0, 5.91225], [3.065706, 2.787, 5.91225], [0.0, 0.0, 0.0], [2.787, 2.787, 0.0], [0.0, 0.0, 3.9415], [2.787, 2.787, 3.9415], [2.787, 0.0, 1.97075], [0.0, 2.787, 1.97075], [2.787, 0.0, 5.91225], [0.0, 2.787, 5.91225]]}, "structure_after_relaxing_A": {"symbols": ["O", "O", "O", "O", "O", "O", "O", "O", "O", "O", "O", "O", "Sc", "Sc", "Sc", "Sc", "Y", "Y", "Y", "Y"], "cell": [[5.574, 0.0, 0.0], [0.0, 5.574, 0.0], [0.0, 0.0, 7.906434]], "positions": [[1.086881, 1.703846, 7.373355], [3.873881, 1.083154, 0.53308], [1.700119, 4.490846, 7.373355], [4.487119, 3.870154, 0.53308], [0.717522, 0.310074, 1.976609], [2.069478, 3.097074, 1.976609], [1.086881, 1.703846, 4.486297], [3.873881, 1.083154, 3.420137], [1.700119, 4.490846, 4.486297], [4.487119, 3.870154, 3.420137], [4.856478, -0.310074, 5.929826], [3.504522, 2.476926, 5.929826], [0.0, 0.0, 0.0], [2.787, 2.787, 0.0], [-0.0, 0.0, 3.953217], [2.787, 2.787, 3.953217], [2.878202, -0.311174, 1.976609], [-0.091202, 2.475826, 1.976609], [2.695798, 0.311174, 5.929826], [0.091202, 3.098174, 5.929826]]}}], "superlattice": {"thicknesses_A": {"PbTiO₃": 21.6, "YScO₃": 25.7}, "atoms_held": [1, 3, 6, 8, 11, 14, 17, 20, 23, 26, 29, 31, 34, 36, 39, 42, 45, 48, 51, 53, 56, 59, 63, 66, 70, 73, 76, 79, 82, 85, 89, 92, 95, 98, 102, 105, 108, 111, 115, 118], "structure_before_relaxing_A": {"symbols": ["O", "O", "O", "O", "O", "O", "O", "O", "O", "O", "O", "O", "O", "O", "O", "O", "O", "O", "O", "O", "O", "O", "O", "O", "O", "O", "O", "O", "O", "O", "O", "O", "O", "Ti", "Ti", "Ti", "Ti", "Ti", "Ti", "Ti", "Ti", "Ti", "Ti", "Ti", "Pb", "Pb", "Pb", "Pb", "Pb", "Pb", "Pb", "Pb", "Pb", "Pb", "Pb", "O", "O", "O", "O", "O", "O", "O", "O", "O", "O", "O", "O", "O", "O", "O", "O", "O", "O", "O", "O", "O", "O", "O", "O", "O", "O", "O", "O", "O", "O", "O", "O", "O", "O", "O", "O", "O", "O", "O", "Sc", "Sc", "Sc", "Sc", "Sc", "Sc", "Sc", "Sc", "Sc", "Sc", "Sc", "Sc", "Sc", "Y", "Y", "Y", "Y", "Y", "Y", "Y", "Y", "Y", "Y", "Y", "Y", "Y"], "cell": [[5.574, 0.0, 0.0], [0.0, 5.574, 0.0], [0.0, 0.0, 47.293077]], "positions": [[1.38746, 1.399574, 47.203712], [1.38746, 1.399574, 7.76415], [1.38746, 1.399574, 15.617665], [4.17446, 1.387426, 7.94288], [4.17446, 1.387426, 15.796395], [1.39954, 4.186574, 47.203712], [1.39954, 4.186574, 7.76415], [1.39954, 4.186574, 15.617665], [4.18654, 4.174426, 7.94288], [4.18654, 4.174426, 15.796395], [0.123068, 0.000121, 1.963379], [0.123068, 0.000121, 9.816894], [0.123068, 0.000121, 17.670409], [2.663932, 2.787121, 1.963379], [2.663932, 2.787121, 9.816894], [2.663932, 2.787121, 17.670409], [1.38746, 1.399574, 4.016122], [1.38746, 1.399574, 11.869637], [1.38746, 1.399574, 19.723152], [4.17446, 1.387426, 3.837393], [4.17446, 1.387426, 11.690908], [4.17446, 1.387426, 19.544423], [1.39954, 4.186574, 4.016122], [1.39954, 4.186574, 11.869637], [1.39954, 4.186574, 19.723152], [4.18654, 4.174426, 3.837393], [4.18654, 4.174426, 11.690908], [4.18654, 4.174426, 19.544423], [5.450932, 5.573879, 5.890136], [5.450932, 5.573879, 13.743651], [2.910068, 2.786879, 5.890136], [2.910068, 2.786879, 13.743651], [2.910068, 2.786879, 21.597166], [-0.0, -0.0, 0.0], [-0.0, -0.0, 7.853515], [-0.0, -0.0, 15.70703], [2.787, 2.787, 7.853515], [2.787, 2.787, 15.70703], [-0.0, -0.0, 3.926757], [-0.0, -0.0, 11.780272], [-0.0, -0.0, 19.633787], [2.787, 2.787, 3.926757], [2.787, 2.787, 11.780272], [2.787, 2.787, 19.633787], [2.792221, 5.57248, 1.963379], [2.792221, 5.57248, 9.816894], [2.792221, 5.57248, 17.670409], [5.568779, 2.78548, 1.963379], [5.568779, 2.78548, 9.816894], [5.568779, 2.78548, 17.670409], [2.781779, 0.00152, 5.890136], [2.781779, 0.00152, 13.743651], [0.005221, 2.78852, 5.890136], [0.005221, 2.78852, 13.743651], [0.005221, 2.78852, 21.597166], [1.086881, 1.703846, 23.040695], [1.086881, 1.703846, 30.947129], [1.086881, 1.703846, 38.853563], [3.873881, 1.083154, 24.106854], [3.873881, 1.083154, 32.013288], [3.873881, 1.083154, 39.919722], [3.873881, 1.083154, 0.53308], [1.700119, 4.490846, 23.040695], [1.700119, 4.490846, 30.947129], [1.700119, 4.490846, 38.853563], [4.487119, 3.870154, 24.106854], [4.487119, 3.870154, 32.013288], [4.487119, 3.870154, 39.919722], [4.487119, 3.870154, 0.53308], [0.717522, 0.310074, 25.550383], [0.717522, 0.310074, 33.456817], [0.717522, 0.310074, 41.363251], [2.069478, 3.097074, 25.550383], [2.069478, 3.097074, 33.456817], [2.069478, 3.097074, 41.363251], [1.086881, 1.703846, 28.060071], [1.086881, 1.703846, 35.966505], [1.086881, 1.703846, 43.872939], [3.873881, 1.083154, 26.993911], [3.873881, 1.083154, 34.900345], [3.873881, 1.083154, 42.806779], [1.700119, 4.490846, 28.060071], [1.700119, 4.490846, 35.966505], [1.700119, 4.490846, 43.872939], [4.487119, 3.870154, 26.993911], [4.487119, 3.870154, 34.900345], [4.487119, 3.870154, 42.806779], [4.856478, 5.263926, 21.597166], [4.856478, 5.263926, 29.5036], [4.856478, 5.263926, 37.410034], [4.856478, 5.263926, 45.316468], [3.504522, 2.476926, 29.5036], [3.504522, 2.476926, 37.410034], [3.504522, 2.476926, 45.316468], [-0.0, -0.0, 23.573774], [-0.0, -0.0, 31.480208], [-0.0, -0.0, 39.386642], [2.787, 2.787, 23.573774], [2.787, 2.787, 31.480208], [2.787, 2.787, 39.386642], [2.787, 2.787, -0.0], [-0.0, -0.0, 27.526991], [-0.0, -0.0, 35.433425], [-0.0, -0.0, 43.339859], [2.787, 2.787, 27.526991], [2.787, 2.787, 35.433425], [2.787, 2.787, 43.339859], [2.878202, 5.262826, 25.550383], [2.878202, 5.262826, 33.456817], [2.878202, 5.262826, 41.363251], [5.482798, 2.475826, 25.550383], [5.482798, 2.475826, 33.456817], [5.482798, 2.475826, 41.363251], [2.695798, 0.311174, 21.597166], [2.695798, 0.311174, 29.5036], [2.695798, 0.311174, 37.410034], [2.695798, 0.311174, 45.316468], [0.091202, 3.098174, 29.5036], [0.091202, 3.098174, 37.410034], [0.091202, 3.098174, 45.316468]]}, "structure_after_relaxing_A": {"symbols": ["O", "O", "O", "O", "O", "O", "O", "O", "O", "O", "O", "O", "O", "O", "O", "O", "O", "O", "O", "O", "O", "O", "O", "O", "O", "O", "O", "O", "O", "O", "O", "O", "O", "Ti", "Ti", "Ti", "Ti", "Ti", "Ti", "Ti", "Ti", "Ti", "Ti", "Ti", "Pb", "Pb", "Pb", "Pb", "Pb", "Pb", "Pb", "Pb", "Pb", "Pb", "Pb", "O", "O", "O", "O", "O", "O", "O", "O", "O", "O", "O", "O", "O", "O", "O", "O", "O", "O", "O", "O", "O", "O", "O", "O", "O", "O", "O", "O", "O", "O", "O", "O", "O", "O", "O", "O", "O", "O", "O", "Sc", "Sc", "Sc", "Sc", "Sc", "Sc", "Sc", "Sc", "Sc", "Sc", "Sc", "Sc", "Sc", "Y", "Y", "Y", "Y", "Y", "Y", "Y", "Y", "Y", "Y", "Y", "Y", "Y"], "cell": [[5.574, 0.0, 0.0], [0.0, 5.574, 0.0], [0.0, 0.0, 47.293077]], "positions": [[1.106707, 1.531932, 46.771195], [1.38746, 1.399574, 7.76415], [1.421319, 1.31529, 15.600734], [4.17446, 1.387426, 7.94288], [4.188555, 1.356535, 15.814606], [1.573125, 4.421887, 46.736652], [1.39954, 4.186574, 7.76415], [1.360387, 4.098792, 15.591977], [4.18654, 4.174426, 7.94288], [4.17283, 4.13392, 15.811106], [0.197593, -0.067502, 1.903091], [0.123068, 0.000121, 9.816894], [0.193417, -0.095221, 17.678886], [2.622573, 2.651059, 2.00443], [2.663932, 2.787121, 9.816894], [2.58767, 2.719206, 17.689454], [1.408793, 1.301677, 4.053875], [1.38746, 1.399574, 11.869637], [1.291957, 1.429962, 19.918146], [4.168405, 1.292157, 3.835997], [4.17446, 1.387426, 11.690908], [4.034151, 1.216351, 19.439435], [1.381316, 4.101925, 4.03565], [1.39954, 4.186574, 11.869637], [1.642377, 4.361483, 19.989704], [4.21057, 4.087378, 3.820229], [4.18654, 4.174426, 11.690908], [4.340861, 4.023357, 19.44657], [5.441904, 5.494039, 5.887553], [5.450932, 5.573879, 13.743651], [2.920942, 2.706376, 5.898871], [2.910068, 2.786879, 13.743651], [3.181141, 2.581266, 21.502787], [-0.097545, 0.043404, -0.096327], [0.0, 0.0, 7.853515], [-0.008136, 0.09649, 15.71957], [2.787, 2.787, 7.853515], [2.77082, 2.882766, 15.709877], [0.006908, 0.095316, 3.920638], [0.0, 0.0, 11.780272], [-0.088403, 0.134288, 19.69648], [2.773735, 2.887787, 3.919329], [2.787, 2.787, 11.780272], [2.848873, 2.963703, 19.672257], [2.75823, 5.743428, 2.034139], [2.792221, 5.57248, 9.816894], [2.726724, 5.773873, 17.642523], [5.553197, 2.94187, 2.019667], [5.568779, 2.78548, 9.816894], [5.5607, 2.976696, 17.607031], [2.798713, 0.154492, 5.912186], [2.781779, 0.00152, 13.743651], [-0.000102, 2.936597, 5.910138], [0.005221, 2.78852, 13.743651], [0.09134, 2.927409, 21.615791], [1.270397, 1.593462, 23.12345], [1.086881, 1.703846, 30.947129], [1.088643, 1.705415, 38.844398], [4.022881, 1.150377, 24.076175], [3.873881, 1.083154, 32.013288], [3.877615, 1.09624, 39.914053], [3.897424, 0.994606, 0.094571], [1.901929, 4.586168, 23.137223], [1.700119, 4.490846, 30.947129], [1.69272, 4.491725, 38.843483], [4.532477, 3.906169, 24.152475], [4.487119, 3.870154, 32.013288], [4.475407, 3.887244, 39.924492], [4.587672, 3.859888, 0.088094], [0.763627, 0.296015, 25.576506], [0.717522, 0.310074, 33.456817], [0.731205, 0.328579, 41.346809], [2.097434, 3.109209, 25.555255], [2.069478, 3.097074, 33.456817], [2.053398, 3.110805, 41.344538], [1.102732, 1.702857, 28.056813], [1.086881, 1.703846, 35.966505], [1.082847, 1.714585, 43.877175], [3.906045, 1.097893, 26.963453], [3.873881, 1.083154, 34.900345], [3.889613, 1.103938, 42.782373], [1.696534, 4.474126, 28.095736], [1.700119, 4.490846, 35.966505], [1.715764, 4.514751, 43.846582], [4.505521, 3.871935, 27.00878], [4.487119, 3.870154, 34.900345], [4.487141, 3.887563, 42.81218], [5.019689, 5.559122, 21.546166], [4.856783, 5.267491, 29.507365], [4.856478, 5.263926, 37.410034], [4.932717, 5.336256, 45.291585], [3.513231, 2.473102, 29.504769], [3.504522, 2.476926, 37.410034], [3.438726, 2.519718, 45.253975], [0.111623, -0.04237, 23.614143], [0.0, 0.0, 31.480208], [0.001268, 0.008163, 39.377643], [2.820191, 2.803622, 23.619943], [2.787, 2.787, 31.480208], [2.780619, 2.793676, 39.379071], [2.828422, 2.859729, -0.079943], [0.019204, -0.005564, 27.536406], [0.0, 0.0, 35.433425], [0.0278, 0.013412, 43.3013], [2.80428, 2.799303, 27.532176], [2.787, 2.787, 35.433425], [2.761513, 2.793661, 43.306932], [2.936891, 5.289306, 25.485047], [2.878202, 5.262826, 33.456817], [2.889829, 5.271069, 41.358366], [5.504928, 2.45929, 25.58291], [5.482798, 2.475826, 33.456817], [5.465045, 2.486848, 41.357372], [2.723281, 0.33266, 21.556741], [2.69879, 0.311077, 29.511409], [2.695798, 0.311174, 37.410034], [2.688473, 0.322256, 45.326589], [0.101821, 3.100535, 29.500187], [0.091202, 3.098174, 37.410034], [0.052678, 3.109244, 45.328698]]}}, "run_times": ["r²SCAN relaxation of a strained layer in the DFT code, 4 runs (20 atoms): 22 to 83 s each on 16 vCPUs (AMD EPYC, Intel Xeon).", "r²SCAN bands and permittivity of a strained layer in the DFT code, 2 runs (20 atoms): 76 to 109 s each on 16 vCPUs (AMD EPYC).", "r²SCAN, HSE06, dielectric-dependent hybrid and spin–orbit levels of a strained layer in the DFT code, 2 runs (20 atoms): 173 to 239 s each on 16 vCPUs (AMD EPYC, Intel Xeon).", "r²SCAN relaxation of the superlattice (120 atoms): 448 s on 16 vCPUs (Intel Xeon)."]}